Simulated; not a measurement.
{"formula": "BaCu2Si3", "space_group": "Cmcm", "property": "electric field gradients and quadrupole couplings", "method": {"name": "r²SCAN", "program": "dft", "known_error": "In our tests on 74 crystals, 83 quadrupole couplings of various elements lay typically 10% from the measured ones, and within 25% four times in five, though small ones can be far off."}, "notes": ["The gradients are for atoms at rest. Vzz is the tensor's principal value of largest size. A coupling is the size of eQVzz/h, for the isotope's tabulated quadrupole moment Q (Stone, IAEA, INDC(NDS)-0833, 2021). A site's number counts its element's sites in the structure's order."], "caution": "Some of these results are doubtful; see the notes after them.", "values": {"sites": {"Ba": {"Vzz_1e21_V_per_m2": 3.34, "asymmetry": 0.47, "isotope": "137Ba", "quadrupole_coupling_size_MHz": 19.0, "highest_NQR_line_MHz": 9.87}, "Cu": {"Vzz_1e21_V_per_m2": -3.34, "asymmetry": 0.72, "Vzz_axis": "along a (towards a neighbouring Cu)", "isotope": "63Cu", "quadrupole_coupling_size_MHz": 17.8, "highest_NQR_line_MHz": 9.62}, "Si1": {"Vzz_1e21_V_per_m2": -1.74, "asymmetry": 0.82}, "Si2": {"Vzz_1e21_V_per_m2": -3.31, "asymmetry": 0.29}}}, "structure": {"cell": {"a": 7.691, "b": 9.656, "c": 6.142}, "sites": [["Ba", "4c", 0, 0.1976, 0.25], ["Cu", "8e", 0.3371, 0, 0], ["Si", "4c", 0, 0.6527, 0.25], ["Si", "8g", 0.1491, 0.8842, 0.25]], "relaxed_in": "r²SCAN", "starting_structure": "a calculated one from the Alexandria database"}, "ground_state": {"method": "r²SCAN", "program": "dft", "energy_above_hull_meV_per_atom": 82, "magnetic_order": "none"}, "notes_on_the_results": {"notes": ["By Löwdin's projections, Cu's d orbitals hold 9.69 electrons, and dxy + dx²−y² − (dxz + dyz)/2 − dz² is +0.02, with z along the axis of Vzz. These counts move charge from anions to cations, so they compare only between sites with like neighbours, and to about 0.03 electron. A positive imbalance makes Vzz more positive, but uneven p orbitals, which aren't counted, often outweigh it.", "At Ba, Si1 and Si2, a coarser mesh of k-points may change the gradient by up to a quarter, or by 0.04 × 10²¹ V/m² where it is small.", "Where the asymmetry is near 1, Vzz's sign and axis say little."]}, "run_times": {"this_property": ["r²SCAN single point with electric field gradients (12 atoms, 1,008 k-points): 26 s on 16 vCPUs (AMD EPYC).", "r²SCAN single point with electric field gradients (12 atoms, 384 k-points): 29 s on 4 vCPUs (AMD EPYC).", "r²SCAN single point (12 atoms, 384 k-points): 20 s on 4 vCPUs (AMD EPYC).", "Together these used 10 vCPU-minutes."]}}